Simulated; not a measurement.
{"formula": "Ti2MoRu", "space_group": "P4/mmm", "property": "Mössbauer parameters", "of": {"nucleus": "99Ru"}, "method": {"name": "r²SCAN", "program": "dft", "known_error": "In our tests its isomer shifts missed 11 measured ones by 0.06 mm/s on average, of a range of 1.9."}, "notes": ["The parameters are for atoms at rest. Velocities are for the γ ray of 89.4 keV. The coupling is eQVzz, for the excited level's tabulated quadrupole moment Q of +231 mb (Stone, IAEA, INDC(NDS)-0833, 2021).", "The isomer shift is against Ru metal, from the density at the nucleus by a straight line that is fitted to the measured shifts of 11 sites. Four of those are complex ions, which we calculated in salts of our own choice. We haven't compared this nucleus's calculated couplings with measured ones."], "structure": {"cell": {"a": 3.09, "c": 6.301}, "sites": [["Ti", "2g", 0, 0, 0.2569], ["Mo", "1c", 0.5, 0.5, 0], ["Ru", "1d", 0.5, 0.5, 0.5]], "relaxed_in": "r²SCAN", "starting_structure": "a calculated one from the Alexandria database"}, "values": {"sites": {"Ru": {"isomer_shift_mm_per_s": 0.03, "quadrupole_coupling_mm_per_s": -0.21, "Vzz_1e21_V_per_m2": -2.73, "asymmetry": 0, "Vzz_axis": "along c"}}}, "ground_state": {"method": "r²SCAN", "program": "dft", "energy_above_hull_meV_per_atom": 61, "magnetic_order": "none"}, "notes_on_the_results": {"notes": ["By Löwdin's projections, Ru's d orbitals hold 7.43 electrons, and dxy + dx²−y² − (dxz + dyz)/2 − dz² is −0.01, with z along the axis of Vzz. These counts move charge from anions to cations, so they compare only between sites with like neighbours, and to about 0.03 electron. A positive imbalance makes Vzz more positive, but uneven p orbitals, which aren't counted, often outweigh it."]}, "run_times": {"this_property": ["r²SCAN single point with electric field gradients (4 atoms, 16,224 k-points): 13 s on 16 vCPUs (AMD EPYC).", "r²SCAN single point with electric field gradients (4 atoms, 6,084 k-points): 21 s on 4 vCPUs (AMD EPYC).", "r²SCAN single point (4 atoms, 3,388 k-points): 18 s on 4 vCPUs (AMD EPYC).", "Together these used 6.1 vCPU-minutes."]}}